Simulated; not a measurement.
{"formula": "Sr2NdBiO6", "space_group": "P2_1/c", "property": "surface energy and band edges", "of": {"face": "(1 1 -3)", "termination": "O (out of 3 O), with 2 O (out of 3 O) at 0.52 Å and O at 0.80 Å beneath it as cut"}, "method": {"name": "r²SCAN on a slab, with HSE06 for the band edges that are marked so", "program": "our DFT code", "known_error": "In our tests on ten faces, ionisation energies were on average 0.4 eV off in HSE06 and 0.8 in r²SCAN, and up to 1.1 and 1.7 too low (MgO), and seven faces' affinities 0.3 and 0.4 eV off on average, and up to 0.9 and 1.2; the surface energy is untested."}, "notes": ["The band edges are the crystal's own, and leave out the face's states in the gap.", "The cut isn't flat, but goes round some atoms.", "The cut breaks 11.6 Sr–O (2.51 to 3.06 Å), 5.8 Bi–O (2.11 to 2.12 Å) and 1.9 Nd–O (2.35 Å) bonds per nm², for the two new faces together.", "The band edges leave out the 4f levels of Nd, which may really lie in the gap and set the ionisation energy or the affinity.", "The slab is bare and stoichiometric. A learned potential (PET-OMat) chose its cut and starting positions, from which r²SCAN relaxed it, with its middle held. A reconstruction may have been missed.", "The remaining notes are on the crystal's structure and ground state.", "Nd is calculated as trivalent, with its 4f electrons held in the core, so their moment and levels are left out. Its PAW file is pslibrary's, regenerated with an added f projector that was set by agreement with VASP.", "The gap in r²SCAN is usually too narrow, but the 4f levels that are left out, above all Pr's and Tb's, can really lie inside a wide gap, and make the real one narrower still.", "The ground state's values with spin–orbit coupling are our DFT code's without it, plus the changes that VASP finds in r²SCAN, since our DFT code can't add it with our PAW files that hold 4f electrons in the core."], "caution": "Some of these results are doubtful; see the notes after them.", "values": {"surface_energy_J_per_m2": 1.03, "ionisation_energy_eV": 6.0, "electron_affinity_eV": 3.43, "ionisation_energy_hse06_eV": 6.72, "electron_affinity_hse06_eV": 3.12, "gap_at_face_eV": 1.37, "filled_surface_states_above_valence_top_eV": 0.89, "empty_surface_states_below_conduction_bottom_eV": 0.3, "tensile_surface_stress_averaged_over_directions_N_per_m": 0.1, "outer_atoms_move_out_from_slab_middle_A": {"O": -0.45}}, "structure": {"cell": {"a": 5.962, "b": 6.133, "c": 10.38, "beta": 124.77}, "sites": [["Sr", "4e", 0.263, 0.048, 0.7495], ["Nd", "2a", 0, 0, 0], ["Bi", "2d", 0.5, 0, 0.5], ["O", "4e", 0.1618, 0.0416, 0.2649], ["O", "4e", 0.2677, 0.6911, 0.0518], ["O", "4e", 0.3722, 0.217, 0.0583]], "relaxed_in": "r²SCAN", "starting_structure": "a measured one from the Crystallography Open Database", "slab": {"atoms": 120, "thickness_A": 18.1, "surface_cell": {"a": 8.55, "b": 12.1, "gamma": 89.0}}}, "ground_state": {"method": "r²SCAN", "program": "our DFT code", "energy_above_hull_meV_per_atom": 0, "magnetic_order_without_4f_moments": "none"}, "notes_on_the_results": {"notes": ["Relaxing forms new O–O bonds of 1.47 Å.", "It moves O atoms by up to 1.1 Å, so the values are of a face that has rearranged, and may no longer end as it was cut.", "The values leave out spin–orbit coupling, which takes the crystal's gap from 2.57 to 2.56 eV, and can move both band edges.", "Another cut of this face gives 1.1 J/m².", "The remaining notes are on the crystal's structure and ground state.", "Learned potentials relaxed some other structures of this formula and put them higher, and DFT didn't calculate them, so one may still be lower."]}, "run_times": {"this_property": ["The learned potential PET-OMat, first guess at the structure, which DFT may not use (20 atoms): 14 s on 4 vCPUs (Intel Xeon).", "The learned potential PET-OMat, screening and relaxations of candidate slabs, 3 runs (at most 128 atoms): from 2.2 min (1 face) to 14 min (14 faces) on 16 vCPUs, summing to 18 min.", "Our DFT code, r²SCAN relaxation in a fixed cell, 8 runs (cell with vacuum): from 24 s (40 atoms, 6 k-points, 6 steps) to 83 s (120 atoms, 4 k-points, 7 steps) on 16 vCPUs, summing to 6.7 min.", "Our DFT code, r²SCAN single point, 15 runs: from 12 s (40 atoms, 6 k-points, cell with vacuum) to 4.1 min (60 atoms, 90 k-points, cell with vacuum) on 16 vCPUs, summing to 13 min.", "Our DFT code, r²SCAN single point, 4 runs: from 16 s (20 atoms, 48 k-points) to 42 s (40 atoms, 6 k-points, cell with vacuum) on 4 vCPUs (AMD EPYC), summing to 95 s.", "Our DFT code, r²SCAN single point with band energies, 4 runs (cell with vacuum): from 99 s (60 atoms, 16 k-points, bands at 29 k-points) to 2.8 min (60 atoms, 12 k-points, bands at 29 k-points) on 16 vCPUs, summing to 9.3 min.", "Our DFT code, r²SCAN single point with band energies, 2 runs (20 atoms, bands at 1 k-point): 15 s (36 k-points) and 15 s (24 k-points) on 4 vCPUs (AMD EPYC).", "Our DFT code, HSE06 single point with band energies (20 atoms, 36 k-points, bands at 6 k-points): 2.6 min on 16 vCPUs (AMD EPYC).", "Our DFT code, HSE06 single point, 2 runs (80 atoms, 2 k-points, cell with vacuum): 14 to 24 min each on 32 vCPUs (AMD EPYC).", "Our DFT code, HSE06 single point, 2 runs (40 atoms, 6 k-points, cell with vacuum): 12 to 15 min each on 16 vCPUs.", "Together these used 41 vCPU-hours.", "These runs were for 5 cuts of its faces together."]}}